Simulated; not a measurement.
{"formula": "Cs3La(N3)6", "space_group": "P-1", "property": "surface energy and band edges", "of": {"face": "(0 0 1)", "termination": "N, with N at 0.18 Å and CsN at 0.38 Å beneath it as cut"}, "method": {"name": "r²SCAN on a slab, with HSE06 for the band edges that are marked so", "program": "dft", "known_error": "In our tests on ten faces, ionisation energies were on average 0.4 eV off in HSE06 and 0.8 in r²SCAN, and up to 1.1 and 1.7 too low (MgO), and seven faces' affinities 0.3 and 0.4 eV off on average, and up to 0.9 and 1.2; the surface energy is untested."}, "notes": ["The slab is bare and stoichiometric. A learned potential (PET-OMat) chose its cut and starting positions, from which r²SCAN relaxed it, with its middle held. A reconstruction may have been missed.", "The remaining notes are on the crystal's structure and ground state.", "r²SCAN makes azides too stable beside N₂. So an azide can seem stable though the real one would release energy by giving off N₂.", "The gap in r²SCAN is typically 20 to 30% too narrow, by our tests."], "caution": "Some of these results are doubtful; see the notes after them.", "structure": {"cell": {"a": 9.359, "b": 9.446, "c": 10.17, "alpha": 99.76, "beta": 110, "gamma": 102.03}, "sites": [["Cs", "2i", 0.186, 0.4104, 0.1666], ["Cs", "2i", 0.2315, 0.9661, 0.3871], ["Cs", "2i", 0.2756, 0.5987, 0.6345], ["La", "2i", 0.318, 0.1094, 0.8789], ["N", "1a", 0, 0, 0], ["N", "1e", 0.5, 0.5, 0], ["N", "2i", 0.0029, 0.8202, 0.6167], ["N", "2i", 0.0154, 0.6055, 0.323], ["N", "2i", 0.0563, 0.3335, 0.7552], ["N", "2i", 0.0523, 0.9744, 0.9119], ["N", "2i", 0.1069, 0.2795, 0.4068], ["N", "2i", 0.1133, 0.9228, 0.6396], ["N", "2i", 0.1237, 0.269, 0.8338], ["N", "2i", 0.1991, 0.7056, 0.0365], ["N", "2i", 0.28, 0.7821, 0.9968], ["N", "2i", 0.3646, 0.8606, 0.9566], ["N", "2i", 0.3597, 0.1474, 0.1629], ["N", "2i", 0.3882, 0.2685, 0.7141], ["N", "2i", 0.4475, 0.0838, 0.2206], ["N", "2i", 0.4651, 0.9796, 0.7208], ["N", "2i", 0.4584, 0.7121, 0.4265], ["N", "2i", 0.4661, 0.2779, 0.6444], ["N", "2i", 0.4764, 0.3914, 0.0397]], "relaxed_in": "r²SCAN", "starting_structure": "a measured one from the Crystallography Open Database", "slab": {"atoms": 132, "thickness_A": 27.7, "surface_cell": {"a": 9.45, "b": 9.36, "gamma": 78.0}}}, "values": {"surface_energy_J_per_m2": 0.16, "ionisation_energy_eV": 5.21, "electron_affinity_eV": 1.15, "ionisation_energy_hse06_eV": 5.73, "electron_affinity_hse06_eV": 0.7, "gap_at_face_eV": 4.07, "tensile_surface_stress_averaged_over_directions_N_per_m": 0.0, "outer_atoms_move_out_from_slab_middle_A": {"N": -0.26}}, "ground_state": {"method": "r²SCAN", "program": "dft", "energy_above_hull_meV_per_atom": 90, "magnetic_order": "none"}, "notes_on_the_results": {"notes": ["Relaxing moves N atoms by up to 1.0 Å, so the values are of a face that has rearranged, and may no longer end as it was cut.", "The cut breaks 18.5 Cs–N (3.18 to 3.61 Å) bonds per nm², besides 2.3 Cs–N (3.90 Å) contacts, for the two new faces together."]}, "run_times": {"this_property": ["The learned potential PET-OMat, first guess at the structure, which DFT may not use (44 atoms): 18 s on 4 vCPUs (AMD EPYC).", "The learned potential PET-OMat, screening and relaxations of candidate slabs, 5 runs: from 2.7 min (at most 128 atoms, 1 face) to 21 min (at most 128 atoms, 12 faces) on 16 vCPUs, summing to 52 min.", "r²SCAN relaxation in a fixed cell, 3 runs (4 k-points, cell with vacuum): from 44 s (88 atoms, 10 steps) to 2.7 min (88 atoms, 15 steps) on 16 vCPUs, summing to 5.9 min.", "r²SCAN single point, 14 runs: from 7 s (44 atoms, 24 k-points) to 12 min (132 atoms, 36 k-points, cell with vacuum) on 16 vCPUs, summing to 34 min.", "r²SCAN single point with band energies, 3 runs: from 5 s (44 atoms, 8 k-points, bands at 1 k-point) to 3.2 min (132 atoms, 9 k-points, bands at 14 k-points, cell with vacuum) on 16 vCPUs, summing to 3.4 min.", "HSE06 single point with band energies (44 atoms, 8 k-points, bands at 4 k-points): 68 s on 32 vCPUs (Intel Xeon).", "HSE06 single point (88 atoms, 4 k-points, cell with vacuum): 96 s on 16 vCPUs (AMD EPYC).", "Together these used 26 vCPU-hours.", "These runs were for 4 cuts of its faces together."]}}